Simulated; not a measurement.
{"formula": "C10H10F2O4S2", "space_group": "P-1", "property": "band gap", "method": {"name": "HSE06, without phonons or spin–orbit coupling, but for the values that name the coupling", "program": "dft", "known_error": "In our tests on crystals of molecules or rare-gas atoms, HSE06's gap was 2 to 4.6 eV narrower than our G₀W₀'s and 3.8 narrower than one measured band gap, though 0.3 above one edge of absorption."}, "notes": ["Coordinates of k are in the reciprocal axes of the conventional cell."], "values": {"band_gap_eV": 4.98, "gap_type": "direct", "valence_top_at": "zone-boundary point k = (0.5, 0, 0)", "conduction_bottom_at": "zone-boundary point k = (0.5, 0, 0)", "least_direct_gap_eV": 4.98, "band_gap_with_spin_orbit_eV": 4.98}, "structure": {"cell": {"a": 5.111, "b": 7.211, "c": 15.193, "alpha": 87.77, "beta": 85.11, "gamma": 79.41}, "sites": [["C", "2i", 0.0332, 0.0616, 0.3078], ["C", "2i", 0.0836, 0.1937, 0.4502], ["C", "2i", 0.1596, 0.6851, 0.5553], ["C", "2i", 0.1467, 0.9184, 0.2399], ["C", "2i", 0.1738, 0.0712, 0.3821], ["C", "2i", 0.2119, 0.816, 0.6927], ["C", "2i", 0.2406, 0.6044, 0.0958], ["C", "2i", 0.2477, 0.5401, 0.1924], ["C", "2i", 0.3094, 0.6884, 0.6271], ["C", "2i", 0.3457, 0.7877, 0.075], ["H", "2i", 0.0394, 0.617, 0.0741], ["H", "2i", 0.2006, 0.1921, 0.5065], ["H", "2i", 0.2319, 0.5877, 0.5026], ["H", "2i", 0.1831, 0.4043, 0.2032], ["H", "2i", 0.3628, 0.8807, 0.2449], ["H", "2i", 0.3543, 0.8235, 0.0044], ["H", "2i", 0.3668, 0.4914, 0.0578], ["H", "2i", 0.4465, 0.5297, 0.2154], ["H", "2i", 0.4998, 0.5953, 0.6324], ["H", "2i", 0.4594, 0.2123, 0.9006], ["O", "2i", 0.0918, 0.6446, 0.3551], ["O", "2i", 0.1408, 0.0233, 0.9039], ["O", "2i", 0.2405, 0.2895, 0.7573], ["O", "2i", 0.2249, 0.156, 0.1079], ["S", "2i", 0.0318, 0.6953, 0.2654], ["S", "2i", 0.1214, 0.9834, 0.1227], ["F", "2i", 0.3616, 0.8237, 0.7607], ["F", "2i", 0.4074, 0.9519, 0.3875]], "relaxed_in": "r²SCAN+rVV10", "starting_structure": "a measured one from the Crystallography Open Database"}, "ground_state": {"method": "r²SCAN+rVV10", "program": "dft", "energy_above_hull_meV_per_atom": 285, "band_gap_eV": 4.17, "magnetic_order": "none"}, "notes_on_the_results": {"notes": ["The valence bands are as high at the zone-boundary point k = (0.5, 0, 0.5), to within 0.01 eV.", "Spin–orbit coupling doesn't change the gap in r²SCAN on this structure, and so is taken not to change HSE06's.", "The remaining notes are on the crystal's structure and ground state.", "Its volume ends 6% smaller than in the measured structure from which it began. The calculation leaves out thermal and zero-point expansion."]}, "run_times": {"this_property": ["HSE06 single point with band energies (56 atoms, 12 k-points, bands at 7 k-points): 42 s on 16 vCPUs (Intel Xeon).", "r²SCAN single point, 2 runs (56 atoms): 11 s (24 k-points) and 51 s (80 k-points) on 16 vCPUs (Intel Xeon).", "r²SCAN single point with band energies, 3 runs (56 atoms, 24 k-points): from 12 s (bands at 15 k-points) to 25 s (bands at 76 k-points) on 16 vCPUs (Intel Xeon), summing to 58 s.", "r²SCAN+SOC single point with band energies (56 atoms, 24 k-points, with a search for the band edges over many further k-points): 32 s on 16 vCPUs (Intel Xeon).", "Together these used 52 vCPU-minutes.", "Of these, the runs added for a study of the band edges with spin–orbit coupling (methods run: r²SCAN, r²SCAN+SOC) used 41 vCPU-minutes.", "A calculation may also rest on runs that weren't added for it."]}}